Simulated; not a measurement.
{"formula": "Mg5CdO6", "space_group": "C2/m", "property": "Seebeck coefficient against doping and temperature", "of": {"carriers": "holes"}, "method": {"name": "Boltzmann equation at a constant relaxation time, on r²SCAN's bands with spin–orbit coupling", "program": "Our DFT code and BoltzTraP2 26.3.1", "known_error": "In our only tests with gaps over 1 eV in r²SCAN, on three oxides and TiCoSb, whose gaps reach 2.2 eV, it fell short of all 14 measured coefficients, typically by a third."}, "notes": ["BoltzTraP2 interpolated the bands from 246 k-points that symmetry leaves distinct, and misses further points near the edges by about 1 meV.", "Each mass is that of one parabolic band with as many holes and the same conductivity or Seebeck coefficient.", "The values without an axis are for grains of all orientations side by side. In so low a symmetry the axes are the conductivity's principal ones, which are found anew at each doping and temperature.", "While one sign of carrier conducts, the coefficient depends on how the relaxation time changes with energy, and not on its length. The second set of values has scattering in proportion to the density of states, which in doped crystals missed measurements by more, nearly always falling short, and sometimes had the wrong sign.", "Doping only moves the Fermi level in the static crystal's bands, which is crude at 10²¹ per cm³. Phonon drag and polarons are left out, and whether the crystal can be so doped or so heated isn't calculated.", "The remaining notes are on the crystal's structure and ground state.", "The gap in r²SCAN is typically 20 to 30% too narrow, by our tests."], "caution": "Some of these results are doubtful; see the notes after them.", "structure": {"cell": {"a": 5.284, "b": 9.145, "c": 5.275, "beta": 109.63}, "sites": [["Mg", "2a", 0, 0, 0], ["Mg", "4g", 0, 0.3331, 0], ["Mg", "4h", 0, 0.1675, 0.5], ["Cd", "2d", 0, 0.5, 0.5], ["O", "4i", 0.2371, 0, 0.7657], ["O", "8j", 0.2373, 0.1761, 0.2434]], "relaxed_in": "r²SCAN", "starting_structure": "a calculated one from the Alexandria database"}, "values": {"net_doping_per_cm3": [1e+18, 1e+19, 1e+20, 1e+21], "seebeck_coefficient_microvolt_per_K": {"300 K": [564, 367, 182, 58], "600 K": [669, 471, 278, 125], "900 K": [746, 548, 353, 180]}, "seebeck_coefficient_with_scattering_by_density_of_states_microvolt_per_K": {"300 K": [506, 310, 131, 2], "600 K": [597, 399, 205, 36], "900 K": [660, 461, 265, 83]}, "seebeck_coefficient_by_axis_microvolt_per_K": {"best conducting": {"300 K": [567, 370, 185, 58], "600 K": [668, 470, 277, 115], "900 K": [735, 537, 341, 162]}, "second": {"300 K": [559, 362, 176, 54], "600 K": [663, 465, 273, 123], "900 K": [746, 548, 353, 184]}, "third": {"300 K": [558, 361, 175, 76], "600 K": [701, 504, 316, 202], "900 K": [824, 627, 433, 267]}}, "conductivity_over_relaxation_time_1e18_per_ohm_m_s": {"300 K": [0.022, 0.22, 2.1, 16], "600 K": [0.018, 0.18, 1.7, 13], "900 K": [0.013, 0.13, 1.2, 10]}, "conductivity_over_relaxation_time_by_axis_1e18_per_ohm_m_s": {"best conducting": {"300 K": [0.041, 0.41, 4.0, 33], "600 K": [0.034, 0.34, 3.3, 25], "900 K": [0.024, 0.24, 2.3, 18]}, "second": {"300 K": [0.019, 0.19, 1.9, 13], "600 K": [0.015, 0.15, 1.4, 11], "900 K": [0.011, 0.11, 1.0, 8.4]}, "third": {"300 K": [0.0045, 0.045, 0.43, 3.0], "600 K": [0.0038, 0.038, 0.37, 3.3], "900 K": [0.0036, 0.036, 0.36, 3.5]}}, "fermi_level_below_the_valence_band_top_eV": {"300 K": [-0.1, -0.04, 0.03, 0.17], "600 K": [-0.27, -0.15, -0.03, 0.14], "900 K": [-0.48, -0.3, -0.12, 0.08]}, "conductivity_mass_in_electron_masses": {"300 K": [1.3, 1.3, 1.3, 1.7], "600 K": [1.6, 1.6, 1.6, 2.2], "900 K": [2.2, 2.2, 2.3, 2.8]}, "seebeck_mass_in_electron_masses": {"300 K": [1.7, 1.7, 1.8, 2.0], "600 K": [1.9, 2.0, 2.0, 2.4], "900 K": [2.4, 2.4, 2.4, 2.7]}, "highest_power_factor_over_relaxation_time_1e10_W_per_m_K2_s": {"300 K": 7.3, "600 K": 20, "900 K": 33}, "doping_at_that_power_factor_per_cm3": {"300 K": 2e+20, "600 K": 1e+21, "900 K": 1e+21}, "seebeck_coefficient_at_that_power_factor_microvolt_per_K": {"300 K": 136, "600 K": 125, "900 K": 180}, "gap_of_these_bands_eV": 3.66}, "ground_state": {"method": "r²SCAN", "program": "our DFT code", "energy_above_hull_meV_per_atom": 55, "magnetic_order": "none"}, "repeats": [{"of": "Boltzmann transport at a constant relaxation time", "report": ["It rests on VASP's bands in r²SCAN, with spin–orbit coupling. Only the bands were repeated. Any amount by which they were moved apart is set by the first code's gaps, and is unchecked. The interpolation, the sums and what is assumed of the scattering are the same for both codes.", "The bands then have a gap of 3.63 eV.", "At the same dopings, the Seebeck coefficients in μV/K are 563, 366, 181 and 58 at 300 K; 668, 470, 278 and 123 at 600 K; 745, 547, 351 and 178 at 900 K.", "The doped conductivities over the relaxation time, in 10¹⁸/(Ω m s), are 0.022, 0.22, 2.1 and 16 at 300 K; 0.018, 0.18, 1.7 and 13 at 600 K; 0.013, 0.13, 1.2 and 10 at 900 K."], "run_times": {"this_calculation": ["BoltzTraP2, band interpolation and Boltzmann transport (12 atoms, 6 bands, 252 irreducible k-points): 9 s on 4 vCPUs (AMD EPYC).", "BoltzTraP2, band interpolation and search for valleys (12 atoms, 6 bands, 252 irreducible k-points): 5 s on 4 vCPUs (AMD EPYC)."]}}], "notes_on_the_results": {"notes": ["The bands have a gap of 3.66 eV, against a gap of 3.66 eV without spin–orbit coupling.", "Within 0.3 eV of their top, the valence bands have maxima at the zone-boundary point k = (0, 1, 0) (one valley), at the zone-boundary point k = (0, 0, 0.5) (one valley, 0.26 eV lower) and at the zone-boundary point k = (0, 0, 0.5) (one valley, 0.29 eV lower). Here k is in the reciprocal axes of the conventional cell. Valleys with a barrier of under 15 meV between them count as one.", "The highest power factor is sought among the dopings of 10¹⁷ to 10²¹ per cm³ that give the coefficient the carriers' own sign, and leave the Fermi level within 0.5 eV of the gap. At 600 and 900 K it is still rising at one of those limits."]}, "run_times": {"this_property": ["Our DFT code, r²SCAN+SOC single point with band energies, 3 runs (12 atoms, 100 k-points): from 13 s (bands at 48 k-points) to 18 s (bands at 144 k-points) on 16 vCPUs (AMD EPYC), summing to 48 s.", "BoltzTraP2, band interpolation and Boltzmann transport (12 atoms, 6 bands, 246 irreducible k-points): 7 s on 4 vCPUs (AMD EPYC).", "BoltzTraP2, band interpolation and search for valleys (12 atoms, 6 bands, 246 irreducible k-points): 4 s on 4 vCPUs (AMD EPYC).", "Together these used 14 vCPU-minutes."]}}